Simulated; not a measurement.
{"formula": "Ba2LaCo2TaO8", "space_group": "P2/m", "property": "electric field gradients and quadrupole couplings", "method": {"name": "r²SCAN+U (U = 2.3 eV on Co)", "program": "dft", "known_error": "In our tests on 74 crystals, none a known magnet or with a U, 83 quadrupole couplings lay typically 10% from the measured ones, but small ones can be far off, and in four salts with nearly degenerate d orbitals Fe's Mössbauer splittings were mostly 1.6 to 3 times too large."}, "notes": ["The gradients are for atoms at rest. Vzz is the tensor's principal value of largest size. A coupling is the size of eQVzz/h, for the isotope's tabulated quadrupole moment Q (Stone, IAEA, INDC(NDS)-0833, 2021). A site's number counts its element's sites in the structure's order.", "Spin–orbit coupling is left out, which can move the gradients at and beside Ta. In our tests it moved some heavy elements' by next to nothing, and Bi's in Bi₂Se₃ by over half.", "The gradients are those of the magnetic state, whose order, uneven filling of the orbitals or slight distortion can give a site a gradient or an asymmetry that the structure's symmetry forbids. Where it makes a site's atoms differ, the largest is given. An NQR line leaves out the hyperfine field of that order, which would split it.", "The remaining notes are on the crystal's structure and ground state.", "In our tests on oxides, the gap in r²SCAN with a U missed measured ones by 0.5 eV on average, and was about as often too wide as too narrow.", "r²SCAN+U can choose the wrong magnetic order, or give one to a crystal that really has none.", "With a U, an order of the d orbitals can distort a crystal far more than it really does."], "caution": "Some of these results are doubtful; see the notes after them.", "values": {"sites": {"Ba": {"Vzz_1e21_V_per_m2": 2.03, "asymmetry": 0.27, "isotope": "137Ba", "quadrupole_coupling_size_MHz": 11.6, "highest_NQR_line_MHz": 5.86}, "La": {"Vzz_1e21_V_per_m2": -3.82, "asymmetry": 0.29, "isotope": "139La", "quadrupole_coupling_size_MHz": 19.0, "highest_NQR_line_MHz": 4.04}, "Co": {"Vzz_1e21_V_per_m2": -9.35, "asymmetry": 0.17, "Vzz_axis": "at 59° to its shortest bond (to O)", "isotope": "59Co", "quadrupole_coupling_size_MHz": 94.9, "highest_NQR_line_MHz": 20.3}, "Ta": {"Vzz_1e21_V_per_m2": -28.7, "asymmetry": 0.05, "isotope": "181Ta", "quadrupole_coupling_size_MHz": 2197, "highest_NQR_line_MHz": 471}, "O1": {"Vzz_1e21_V_per_m2": -2.39, "asymmetry": 0.99, "isotope": "17O", "quadrupole_coupling_size_MHz": 1.48, "highest_NQR_line_MHz": 0.393}, "O2": {"Vzz_1e21_V_per_m2": -2.34, "asymmetry": 0.94, "isotope": "17O", "quadrupole_coupling_size_MHz": 1.45, "highest_NQR_line_MHz": 0.387}, "O3": {"Vzz_1e21_V_per_m2": 5.43, "asymmetry": 0.36, "isotope": "17O", "quadrupole_coupling_size_MHz": 3.36, "highest_NQR_line_MHz": 0.983}, "O4": {"Vzz_1e21_V_per_m2": 5.31, "asymmetry": 0.17, "isotope": "17O", "quadrupole_coupling_size_MHz": 3.28, "highest_NQR_line_MHz": 0.979}, "O5": {"Vzz_1e21_V_per_m2": 0.98, "asymmetry": 0.04, "isotope": "17O", "quadrupole_coupling_size_MHz": 0.609, "highest_NQR_line_MHz": 0.183}}}, "structure": {"cell": {"a": 4.033, "b": 4.026, "c": 11.835, "beta": 90.16}, "sites": [["Ba", "2m", 0.0066, 0, 0.3051], ["La", "1a", 0, 0, 0], ["Co", "2n", 0.4935, 0.5, 0.8459], ["Ta", "1h", 0.5, 0.5, 0.5], ["O", "1f", 0, 0.5, 0.5], ["O", "1g", 0.5, 0, 0.5], ["O", "2m", 0.4975, 0, 0.1308], ["O", "2n", 0.0031, 0.5, 0.8679], ["O", "2n", 0.4951, 0.5, 0.3351]], "relaxed_in": "r²SCAN+U (U = 2.3 eV on Co)", "starting_structure": "a calculated one from the Open Quantum Materials Database"}, "ground_state": {"method": "r²SCAN+U", "program": "dft", "energy_above_hull_meV_per_atom": 16, "magnetic_order": "antiferromagnetic"}, "notes_on_the_results": {"notes": ["By Löwdin's projections, Co's d orbitals hold 7.27 electrons, and dxy + dx²−y² − (dxz + dyz)/2 − dz² is −0.55, with z along the axis of Vzz. These counts move charge from anions to cations, so they compare only between sites with like neighbours, and to about 0.03 electron. A positive imbalance makes Vzz more positive, but uneven p orbitals, which aren't counted, often outweigh it.", "Where the asymmetry is near 1, Vzz's sign and axis say little.", "The remaining notes are on the crystal's structure and ground state.", "The crystal's structure is within 0.1 Å of space group P4/mmm.", "The crystal's relaxation began in space group P4/mmm with 14 atoms in the primitive cell, and didn't keep that symmetry.", "The electrons with a U may settle in several states, and this is the lowest that a search found in this cell."]}, "run_times": {"this_property": ["r²SCAN+U single point with electric field gradients (28 atoms, 100 k-points, spin-polarised): 57 s on 16 vCPUs (AMD EPYC).", "r²SCAN+U single point (28 atoms, 100 k-points, spin-polarised): 95 s on 16 vCPUs (AMD EPYC).", "Together these used 41 vCPU-minutes."]}}